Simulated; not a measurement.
{"formula": "Mn2Pd3Pt7", "space_group": "Fmmm", "property": "magnetic ground state among collinear orders", "method": {"name": "r²SCAN", "program": "dft", "known_error": "On metals of V to Ni other than oxides and halides in our tests, it told rightly whether a magnet has a net moment or is an antiferromagnet in 82 of 96, made strong magnets' net moments 14% too large on average, and gave moments to 13 of 22 that have no magnetic order. Its competing phases and elements may have used any of our builds. Put on one zero, their energies agreed within 0.13 meV per atom in nine of ten, but about one magnetic run in fifty ended in another state."}, "notes": ["The moments are spins alone, and a site's is that within a sphere whose radius is about 0.4 of its atom's shortest bond.", "A label such as Pd1 counts that element's sites, in the structure's order.", "The values with spin–orbit coupling rest on a further run, with no atom moved and the spins started along c. All the others leave it out.", "Plain r²SCAN's moments in the antiferromagnetic metals that we tested were about right where the measured ones are large, but 1 to 2 μB too high where those are about 2 μB or less. Plain r²SCAN also gives moments, small or large, to many metals that have no magnetic order."], "caution": "Some of these results are doubtful; see the notes after them.", "values": {"magnetic_order": "antiferromagnetic", "kind_of_order_is_decided_in_this_method": true, "net_moment_μB_per_formula_unit": 0.0, "site_moments_μB": {"Mn": [4.11, -4.11], "Pd1": [0.18, -0.18], "Pd2": [0.1, -0.1], "Pt1": [0.05, -0.05]}, "with_spin_orbit": {"sizes_of_spin_moments_μB": {"Mn": 4.1, "Pd": 0.11}}, "without_it_on_the_same_k_points": {"sizes_of_spin_moments_μB": {"Mn": 4.12, "Pd": 0.12}}, "list_of_orders": [{"order": "spins opposed in half of the Mn–Mn pairs at 3.89 Å, 2/3 at 4.80 Å and all at 5.58 Å", "energy_meV_per_magnetic_atom": -66}, {"order": "the ground state's order (spins opposed in none of the Mn–Mn pairs at 3.89 Å, all at 4.80 Å and none at 5.58 Å)", "energy_meV_per_magnetic_atom": -65}, {"order": "spins opposed in half of the Mn–Mn pairs at 3.89 Å, 1/3 at 4.80 Å and all at 5.58 Å", "energy_meV_per_magnetic_atom": -64}, {"order": "spins opposed in none of the Mn–Mn pairs at 3.89 Å, all at 4.80 Å and all at 5.58 Å", "energy_meV_per_magnetic_atom": -57}, {"order": "spins opposed in all of the Mn–Mn pairs at 3.89 Å, 2/3 at 4.80 Å and none at 5.58 Å", "energy_meV_per_magnetic_atom": -49}, {"order": "parallel spins", "energy_meV_per_magnetic_atom": 0}]}, "structure": {"cell": {"a": 5.519, "b": 7.861, "c": 16.621}, "sites": [["Mn", "8i", 0, 0, 0.1677], ["Pd", "4a", 0, 0, 0], ["Pd", "8i", 0, 0, 0.3334], ["Pt", "4b", 0, 0, 0.5], ["Pt", "8f", 0.25, 0.25, 0.25], ["Pt", "16j", 0.25, 0.25, 0.0845]], "relaxed_in": "r²SCAN", "starting_structure": "a calculated one from the Alexandria database"}, "ground_state": {"method": "r²SCAN", "program": "dft", "energy_above_hull_meV_per_atom": 36}, "notes_on_the_results": {"notes": ["By their coarse meshes of k-points, the list's energies can be several meV off.", "Spins are parallel out to 3.89 Å, and opposed in all of the Mn–Mn pairs at 4.80 Å and in none at 5.52 Å. The spins form alternating (010) layers, 3.9 Å apart.", "This is the lowest state found from 12 collinear starts. The list's distances and energies, per Mn, are from rougher runs with fewer k-points, on the structure relaxed from parallel spins. With the two compared states relaxed and with the full k-points, this state lies 65 meV per Mn below parallel spins. The order that is lowest in the list ends 0.4 meV per Mn above this one. The list leaves out further states, from −50 up."]}}